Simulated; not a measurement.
{"formula": "TmAs", "space_group": "Fm-3m", "property": "relaxed structure and ground state", "method": {"name": "r²SCAN+rVV10", "program": "our DFT code", "in_general": "The crystal is relaxed with density functional theory in our DFT code, a plane-wave PAW code, using r²SCAN+rVV10, with spin. That is r²SCAN, a meta-GGA functional, with the nonlocal rVV10 term for dispersion forces. DFT starts from a learned potential's guess (PET-MAD or PET-OMat) where that lies near the starting structure, and from the starting structure too where the guess goes far. A few collinear magnetic orders are tried wherever a moment survives, and the relaxation keeps the starting symmetry unless such an order lowers it. All this is at 0 K, for perfectly ordered crystals, without zero-point energy, spin–orbit coupling or a Hubbard U.", "caveats": ["Holding 4f in the core leaves false steps in formation energy. Beyond La's own error against measurement, our sesquioxides in plain r²SCAN are bound too weakly by 0.4 eV for each Pr, 0.25 for Nd and 0.1 for Sm, and too strongly by up to 0.1 for Tb to Er and 0.2 for Tm.", "The steps are smaller in alloys. The energy above competing phases mostly cancels these steps. A frozen 4f shell overstates the lanthanides' contraction. In our r²SCAN tests against measured cells, insulators' volumes were typically 2% too large with Pr or Nd and 1 to 2% too small with Dy to Tm, against 0.5% too large with Y, La or Lu.", "Our PAW files hold the 4f electrons of Tm in the core, as those of a trivalent ion, so its 4f moments and levels are left out unless a method treats that shell by name."]}, "notes": ["Tm is calculated as trivalent, with its 4f electrons held in the core, so their moment and levels are left out. Its PAW file is pslibrary's, regenerated by Quantum ESPRESSO 7.5's atomic code with an added f projector that was set by agreement with VASP.", "Holding 4f in the core leaves false steps in formation energy. Beyond La's own error against measurement, our sesquioxides in plain r²SCAN are bound too weakly by 0.4 eV for each Pr, 0.25 for Nd and 0.1 for Sm, and too strongly by up to 0.1 for Tb to Er and 0.2 for Tm. Gd's and Lu's, with 4f in the valence, are 0.15 and 0.2 too weak on that scale. The steps are smaller in alloys. The energy above competing phases mostly cancels these steps. A frozen 4f shell overstates the lanthanides' contraction. In our r²SCAN tests against measured cells, insulators' volumes were typically 2% too large with Pr or Nd and 1 to 2% too small with Dy to Tm, against 0.5% too large with Y, La or Lu."], "structure": {"cell": {"a": 5.693}, "sites": [["Tm", "4a", 0, 0, 0], ["As", "4b", 0.5, 0.5, 0.5]], "relaxed_in": "r²SCAN+rVV10", "starting_structure": "a measured one from the Crystallography Open Database", "before_relaxation": {"space_group": "Fm-3m", "cell": {"a": 5.711}, "sites": [["Tm", "4a", 0, 0, 0], ["As", "4b", 0.5, 0.5, 0.5]]}}, "values": {"volume_Å3_per_atom": 23.06, "density_g_per_cm3": 8.78, "band_gap_eV": 0.0, "magnetic_order_without_4f_moments": "none"}, "measured": ["Measured at an unlisted temperature: a = 5.711 Å (Wyckoff, Crystal Structures, volume 1, 1963; COD 9008750). The relaxed volume is 0.9% smaller."], "notes_on_the_results": {"notes": ["Relaxed TmAs: space group Fm-3m, 2 atoms in the primitive cell, 23.06 Å³ per atom, 8.78 g/cm³", "Neighbours: Tm has 6 As at 2.85 Å [TmAs₆ octahedron]. As has 6 Tm at 2.85 Å.", "Formation energy: −1.807 eV per atom, from hcp Tm (space group P6_3/mmc) and grey As (space group R-3m).", "Magnetism: no moments. No lower state came from starting with parallel spins. Tm's 4f moment is left out, since its 4f electrons are held in the core.", "Band gap (r²SCAN+rVV10): none, so it is a metal. Its electrons could fill whole bands, but these overlap the next by at least 0.80 eV. The density of states at the Fermi level, averaged over about 0.1 eV, is 0.08 per eV per atom."]}, "run_times": {"this_calculation": ["Our DFT code, r²SCAN+rVV10 single point, 4 runs (2 atoms): from 3 s (11×11×11 k-mesh, light settings) to 8 s (11×11×11 k-mesh, spin-polarised, light settings) on 4 vCPUs, summing to 18 s.", "Our DFT code, r²SCAN+rVV10 relaxation, 2 runs (2 atoms): 11 s (2,000 k-points, 6 steps) and 19 s (17×17×17 k-mesh, 4 steps) on 4 vCPUs.", "Our DFT code, r²SCAN+rVV10 single point with band energies (2 atoms, 1,024 k-points, bands at 145 k-points): 3 s on 4 vCPUs (AMD EPYC).", "Together these used 3.4 vCPU-minutes."]}}